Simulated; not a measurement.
{"formula": "Rb2NpI4Br2", "space_group": "C2/m", "property": "altermagnetism and spin splitting", "method": {"name": "r²SCAN+U (U = 1 eV on Np)", "program": "dft", "known_error": "Its classing of a given order agreed with a second analysis for all 137 antiferromagnets in our tests, so it is as sure as the calculated order and structure."}, "notes": ["In the calculated order, spins are opposed in half of the Np–Np pairs at 8.09 Å and in half at 8.12 Å. The real crystal's pattern can be another.", "The values leave out spin–orbit coupling.", "The remaining notes are on the crystal's structure and ground state.", "The moments on neptunium are the spins alone, without the orbital moment, which opposes the spin and is usually as large or larger. The real moments on neptunium, and their order, may be quite different, or they may vanish.", "r²SCAN+U can choose the wrong magnetic order, or give one to a crystal that really has none."], "values": {"is_altermagnet": false, "largest_spin_moment_within_a_sphere_μB": 3.04}, "structure": {"cell": {"a": 13.892, "b": 8.398, "c": 8.505, "beta": 127.99}, "sites": [["Rb", "4i", 0.2483, 0, 0.7711], ["Np", "2a", 0, 0, 0], ["I", "8j", 0.0371, 0.2519, 0.285], ["Br", "4i", 0.2459, 0, 0.1813]], "relaxed_in": "r²SCAN+U (U = 1 eV on Np)", "starting_structure": "a calculated one from the Alexandria database"}, "ground_state": {"method": "r²SCAN+U", "program": "dft", "energy_above_hull_meV_per_atom": 18, "magnetic_order": "antiferromagnetic"}, "notes_on_the_results": {"notes": ["It isn't an altermagnet, since a translation takes one spin's atoms to the other's, which makes the two spins' bands the same at every k-point. None of the orders that were searched is one.", "The remaining notes are on the crystal's structure and ground state.", "The spins lie 8.1 Å or more apart and hardly couple, so they would be paramagnetic at all but the lowest temperatures."]}}